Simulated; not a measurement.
{"formula": "Sc4Au2O", "space_group": "I4/mmm", "property": "orbital make-up of the electronic states", "method": {"name": "r²SCAN, with Löwdin's projections of the states", "program": "our DFT code", "known_error": "In our tests on 61 crystals, our DFT code and VASP agreed within 0.05 eV on a centre and 1 point on a share nine times in ten, but another choice of orbitals often changes a share by 10 to 60% of itself, and typically moves a centre by 0.1 eV, or by 0.3 for an early metal's d and 0.7 for a metal's p."}, "notes": ["Our DFT code projects the states on free atoms' orbitals, made orthogonal by Löwdin's method, and our own script averages over energy, so counts and shares are approximate.", "A shell's centre is the mean energy of the middle 80% of its filled states, over all its element's atoms, and its marks are the means around their 10% and 90% points. Its count includes its share of the bonds, so a formally empty shell has one too.", "What a shell has below the lowest energy that is counted, as in the 2s bands of N, O and F, is left out, so its count can be short.", "Energies are from the Fermi level, and states are counted down to −12 eV. A shell may have gaps between its marks, so its centre is a mean and needn't be a level. Weight in a distant band can pull a mark far out, and the centre too.", "Densities of states are of both spins, and are converged to about 5%, except beside narrow peaks and in dips. Those at the Fermi level are averaged over about 0.1 eV, so beside a steep edge they take in its tail.", "The rest of the states lies in shells that aren't named, such as most elements' outer s, or in no orbital, as between the atoms. Most metals' empty p shells aren't projected on, so their neighbours' counts and shares take in part of that weight.", "The d shell of Sc is wide enough to take in part of the neighbours' states, so its weight in the filled states and at the Fermi level can be too high.", "These states are calculated without spin–orbit coupling, which would split Au 5d."], "caution": "The crystal's structure or ground state is in some doubt; see the notes after the results.", "values": {"filled_shells": {"Sc 3d": {"electrons_per_atom": 1.8, "centre_eV": -2.0, "lower_mark_eV": -6.1, "upper_mark_eV": -0.1}, "Au 5d": {"electrons_per_atom": 9.5, "centre_eV": -5.13, "lower_mark_eV": -5.7, "upper_mark_eV": -4.7}, "O 2p": {"electrons_per_atom": 5.0, "centre_eV": -6.31, "lower_mark_eV": -7.1, "upper_mark_eV": -4.9}}, "states_at_the_fermi_level_per_eV_per_atom": 0.98, "mean_states_per_eV_per_atom_in_ranges_from_the_fermi_level": {"−1.5 to 0 eV": 0.64, "−0.3 to 0 eV": 1.24, "0 to 0.3 eV": 0.74, "0 to 1.5 eV": 0.65}, "shares_at_the_fermi_level_percent": {"Sc 3d": 77, "Au 5d": 2, "the rest": 21}, "states_at_the_fermi_level_per_eV_per_atom_of_its_element": {"Sc 3d": 1.31, "Au 5d": 0.079, "O 2p": 0.024}}, "structure": {"cell": {"a": 4.315, "c": 13.904}, "sites": [["Sc", "4c", 0, 0.5, 0], ["Sc", "4e", 0, 0, 0.1779], ["Au", "4e", 0, 0, 0.3686], ["O", "2a", 0, 0, 0]], "relaxed_in": "r²SCAN", "starting_structure": "a calculated one from the Alexandria database"}, "ground_state": {"method": "r²SCAN", "program": "our DFT code", "energy_above_hull_meV_per_atom": 90, "magnetic_order": "ferromagnetic", "kind_of_order_is_decided_in_this_method": false}, "notes_on_the_results": {"notes": ["Within 1.5 eV of the Fermi level the density of states, per eV and atom and averaged over about 0.1 eV, is highest (1.31) at −0.20 eV. It stays above half of that from −0.47 to +0.18 eV. Within 1.5 eV of the Fermi level it is lowest (0.13) at +0.50 eV.", "The remaining notes are on the crystal's structure and ground state.", "The magnetic order is undecided, since a rougher run with opposed spins, which are slight within the atomic spheres, ended near or below parallel spins and wasn't followed up. DFT often gives a metal weak moments that the real one lacks, so this one's may not be real.", "The moments vanish in a run with spin–orbit coupling, so the magnetic order that is given may exist only without it."]}, "run_times": {"this_property": ["Our DFT code, r²SCAN single point with density of states, 2 runs (7 atoms, 16×16×16 k-mesh for the density of states, spin-polarised): 41 s (13×13×13 k-mesh) and 42 s (9×9×9 k-mesh) on 16 vCPUs (AMD EPYC)."]}}